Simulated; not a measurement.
{"formula": "CoNiPt", "space_group": "P2_1/m", "property": "plasma frequency and Fermi velocity", "method": {"name": "r²SCAN", "program": "The DFT code and BoltzTraP2 26.3.1", "known_error": "In our tests on 28 metals, its plasma frequencies missed the measured ones by 13% in the median and were mostly too high, most of all in the magnets Fe and FeSn, at 1.7 and 2.6 times the measured."}, "notes": ["BoltzTraP2 interpolated the bands from 735 irreducible k-points. The sums over the Fermi surface are at 300 K, without spin–orbit coupling. The plasma frequency is Drude's, unscreened. All electrons are taken to have one mean free path λ, which isn't calculated. Correlations that make electrons heavier are left out.", "These are the figures of the magnetic order that is given, and can change much with that order.", "The remaining notes are on the crystal's structure and ground state.", "r²SCAN puts the magnetic metals Cr, Fe and Co too low in energy beside many of their compounds, so one that has been made can seem unstable, most of all where that element is among its competing phases.", "r²SCAN can give a metal moments that are too large, or that the real one lacks, and can choose the wrong order."], "caution": "The crystal's structure or ground state is in some doubt; see the notes after the results.", "values": {"plasma_frequency_eV": 5.44, "rms_fermi_velocity_1e5_m_per_s": 3.87, "resistivity_times_mean_free_path_1e-16_ohm_m2": 8.66, "lowest_plasma_frequency_eV": 4.76, "highest_plasma_frequency_eV": 6.46, "resistivity_times_mean_free_path_along_best_axis_1e-16_ohm_m2": 6.15, "resistivity_times_mean_free_path_along_worst_axis_1e-16_ohm_m2": 12.5, "spin_polarisation_of_current_percent": 52}, "structure": {"cell": {"a": 4.518, "b": 2.64, "c": 6.478, "beta": 104.05}, "sites": [["Co", "2e", 0.0316, 0.25, 0.332], ["Ni", "2e", 0.2262, 0.25, 0.9934], ["Pt", "2e", 0.4729, 0.25, 0.6822]], "relaxed_in": "r²SCAN", "starting_structure": "a calculated one from the Alexandria database"}, "ground_state": {"method": "r²SCAN", "program": "dft", "energy_above_hull_meV_per_atom": 92, "magnetic_order": "ferromagnetic"}, "notes_on_the_results": {"notes": ["The plasma frequency is 6.46 eV along b, 4.95 at 5° from [10−1] and 4.76 at 15° from [101], with a root mean square of 5.44.", "The resistivity times λ is 6.15 × 10⁻¹⁶ Ω m² along b, 9.67 at 3° from [10−1] and 12.5 at 23° from [101], with a harmonic mean of 8.66.", "The mean plasma frequency is 4.75 eV for the majority spin and 2.65 eV for the minority spin, which add in squares. In these sums the two spins have 0.14 and 0.80 states per eV and atom, with root-mean-square velocities of 8.65 and 2.05 × 10⁵ m/s. With one relaxation time, the current's spin polarisation is 52%, in favour of the majority spin.", "The remaining notes are on the crystal's structure and ground state.", "Another structure of this formula, one from Alexandria in space group Imm2, lies 67 meV per atom below the crystal."]}, "run_times": {"this_property": ["r²SCAN single point with band energies, 4 runs (6 atoms, 1,144 k-points, spin-polarised): from 12 s (bands at 368 k-points) to 25 s (bands at 367 k-points) on 16 vCPUs, summing to 79 s.", "BoltzTraP2, band interpolation and Boltzmann transport, 2 runs (6 atoms, 16 bands): 41 s (735 irreducible k-points) and 42 s (270 irreducible k-points) on 4 vCPUs (AMD EPYC).", "Together these used 27 vCPU-minutes."]}}